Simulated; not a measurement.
{"formula": "CoAl2", "space_group": "I4/mmm", "property": "Bader charges", "method": {"name": "r²SCAN, with Bader's analysis of the density", "program": "our DFT code", "known_error": "In our tests on over 100 crystals, our DFT code's and VASP's mean charges of an element differed by 0.01 e in the median, and by about 0.3 e at most, in perchlorates, where our DFT code's match a calculation with all the electrons."}, "notes": ["A Bader charge is not an oxidation state: in a salt it's usually smaller, and in an alloy it also counts how the atoms share the space.", "Our own script averages the atoms' charges, and gives any maximum of the density on a bond between two like atoms of a non-metal or metalloid to those atoms.", "Electrons between the atoms, as in an electride, count as an atom's unless the density has a maximum there.", "The remaining notes are on the crystal's structure and ground state.", "r²SCAN puts the magnetic metals Cr, Fe and Co too low in energy beside many of their compounds, so one that has been made can seem unstable, most of all where that element is among its competing phases.", "r²SCAN can give a metal moments that are too large, or that the real one lacks, and can choose the wrong order."], "structure": {"cell": {"a": 3.032, "c": 8.355}, "sites": [["Co", "2a", 0, 0, 0], ["Al", "4e", 0, 0, 0.3455]], "relaxed_in": "r²SCAN", "starting_structure": "a calculated one from the Alexandria database"}, "values": {"mean_charges_e": {"Co": -2.34, "Al": 1.17}, "mean_basin_volumes_Å3": {"Co": 20.4, "Al": 9.0}}, "ground_state": {"method": "r²SCAN", "program": "our DFT code", "energy_above_hull_meV_per_atom": 49, "magnetic_order": "ferromagnetic"}, "run_times": {"this_property": ["Our DFT code, r²SCAN single point with Bader charges (3 atoms, 6,400 k-points, spin-polarised): 54 s on 4 vCPUs (AMD EPYC)."]}}